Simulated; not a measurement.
{"formula": "V4Ga3", "space_group": "I4/mmm", "property": "Bader charges", "method": {"name": "r²SCAN, with Bader's analysis of the density", "program": "our DFT code", "known_error": "In our tests on over 100 crystals, our DFT code's and VASP's mean charges of an element differed by 0.01 e in the median, and by about 0.3 e at most, in perchlorates, where our DFT code's match a calculation with all the electrons."}, "notes": ["Sites are numbered by element in the order of the structure's list, and are given only where an element's atoms differ by 0.05 e or more.", "A Bader charge is not an oxidation state: in a salt it's usually smaller, and in an alloy it also counts how the atoms share the space.", "Our own script averages the atoms' charges, and gives any maximum of the density on a bond between two like atoms of a non-metal or metalloid to those atoms.", "Electrons between the atoms, as in an electride, count as an atom's unless the density has a maximum there.", "The remaining notes are on the crystal's structure and ground state.", "r²SCAN can give a metal moments that are too large, or that the real one lacks, and can choose the wrong order.", "r²SCAN's large moments on V made several metals' volumes over 5% too large in our tests."], "structure": {"cell": {"a": 3.241, "c": 19.275}, "sites": [["V", "4e", 0, 0, 0.1396], ["V", "4e", 0, 0, 0.425], ["Ga", "2a", 0, 0, 0], ["Ga", "4e", 0, 0, 0.2876]], "relaxed_in": "r²SCAN", "starting_structure": "a calculated one from the Alexandria database"}, "values": {"mean_charges_e": {"V": 0.42, "Ga": -0.56}, "charges_of_unlike_sites_e": {"Ga1": -0.77, "Ga2": -0.46}, "mean_basin_volumes_Å3": {"V": 12.8, "Ga": 16.7}}, "ground_state": {"method": "r²SCAN", "program": "our DFT code", "energy_above_hull_meV_per_atom": 75, "magnetic_order": "antiferromagnetic"}, "run_times": {"this_property": ["Our DFT code, r²SCAN single point with Bader charges (14 atoms, 484 k-points, spin-polarised): 30 s on 16 vCPUs (AMD EPYC)."]}}